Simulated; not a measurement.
{"formula": "NdMgSn", "space_group": "I4/mmm", "property": "surface energy and work function", "of": {"face": "(1 0 1)", "termination": "half a plane of Mg, with Nd at 0.71 Å beneath it as cut"}, "method": {"name": "r²SCAN on a slab", "program": "our DFT code", "known_error": "In our r²SCAN tests, work functions were 0.2 eV too low on average and up to 0.7 (37 faces of 16 crystals), and five elements' mean surface energies within 21% of measurement; compounds' are untested."}, "notes": ["The surface stress is rough: in our test on one face of a metal, it went from 0.8 to 1.9 N/m with the mesh and the thickness.", "The cut leaves half of one plane on each side, and a face that ends in a whole plane can have very different values.", "The cut breaks 10.6 Nd–Mg (3.50 Å), 10.6 Nd–Sn (3.22 Å), 5.3 Mg–Mg (3.18 Å) and 5.3 Mg–Sn (3.12 Å) bonds per nm², for the two new faces together.", "The slab is bare and stoichiometric. A learned potential (PET-OMat) chose its cut and starting positions, from which r²SCAN relaxed it. A reconstruction may have been missed, and no other thickness was tried.", "The values leave out spin–orbit coupling.", "The remaining notes are on the crystal's structure and ground state.", "Nd is calculated as trivalent, with its 4f electrons held in the core, so their moment and levels are left out. Its PAW file is pslibrary's, regenerated with an added f projector that was set by agreement with VASP.", "The ground state's values with spin–orbit coupling are our DFT code's without it, plus the changes that VASP finds in r²SCAN, since our DFT code can't add it with our PAW files that hold 4f electrons in the core."], "caution": "The crystal's structure or ground state is in some doubt; see the notes after the results.", "structure": {"cell": {"a": 4.501, "c": 16.217}, "sites": [["Nd", "4e", 0, 0, 0.1649], ["Mg", "4c", 0, 0.5, 0], ["Sn", "4e", 0, 0, 0.3669]], "relaxed_in": "r²SCAN", "starting_structure": "a calculated one from the Materials Project", "slab": {"atoms": 48, "thickness_A": 17.3, "surface_cell": {"a": 4.5, "b": 16.83, "gamma": 90.0}}}, "values": {"surface_energy_J_per_m2": 1.25, "work_function_eV": 3.03, "tensile_surface_stress_averaged_over_directions_N_per_m": 0.5, "outer_atoms_move_out_from_slab_middle_A": {"Mg": -0.16}}, "ground_state": {"method": "r²SCAN", "program": "our DFT code", "energy_above_hull_meV_per_atom": 0, "magnetic_order_without_4f_moments": "none"}, "notes_on_the_results": {"notes": ["Another cut of this face gives 1.26 J/m², as the mean of its two sides.", "The remaining notes are on the crystal's structure and ground state.", "Learned potentials relaxed some other structures of this formula and put them higher, and DFT didn't calculate them, so one may still be lower."]}, "run_times": {"this_property": ["The learned potential PET-OMat, first guess at the structure, which DFT may not use (6 atoms): 8 s on 4 vCPUs (Intel Xeon).", "The learned potential PET-OMat, screening and relaxations of candidate slabs, 3 runs (at most 112 atoms): from 32 s (1 face) to 1.8 min (12 faces) on 16 vCPUs, summing to 3.1 min.", "Our DFT code, r²SCAN relaxation in a fixed cell, 5 runs (cell with vacuum): from 13 s (12 atoms, 64 k-points, 4 steps) to 1.7 min (48 atoms, 24 k-points, 4 steps) on 16 vCPUs (AMD EPYC), summing to 5.6 min.", "Our DFT code, r²SCAN single point, 4 runs: from 32 s (12 atoms, 144 k-points, cell with vacuum) to 80 s (6 atoms, 1,260 k-points) on 4 vCPUs (AMD EPYC), summing to 3.6 min.", "Our DFT code, r²SCAN single point, 6 runs: from 30 s (12 atoms, 720 k-points) to 1.7 min (48 atoms, 48 k-points, cell with vacuum) on 16 vCPUs (AMD EPYC), summing to 7.5 min.", "Together these used 4.6 vCPU-hours.", "These runs were for 5 cuts of its faces together."]}}